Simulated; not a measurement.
{"formula": "TaOIBrCl", "space_group": "C2/m", "property": "orbital make-up of the electronic states", "method": {"name": "r²SCAN+rVV10, with Löwdin's projections of the states", "program": "our DFT code", "known_error": "In our tests on 61 crystals, our DFT code and VASP agreed within 0.05 eV on a centre and 1 point on a share nine times in ten, but another choice of orbitals often changes a share by 10 to 60% of itself, and typically moves a centre by 0.1 eV, or by 0.3 for an early metal's d and 0.7 for a metal's p."}, "notes": ["Our DFT code projects the states on free atoms' orbitals, made orthogonal by Löwdin's method, and our own script averages over energy, so counts and shares are approximate.", "A shell's centre is the mean energy of the middle 80% of its filled states, over all its element's atoms, and its marks are the means around their 10% and 90% points. Its count includes its share of the bonds, so a formally empty shell has one too.", "What a shell has below the lowest energy that is counted, as in the 2s bands of N, O and F, is left out, so its count can be short.", "Energies are from the valence-band top, and states are counted down to −12 eV. A shell may have gaps between its marks, so its centre is a mean and needn't be a level. Weight in a distant band can pull a mark far out, and the centre too.", "The shares of the highest filled and the lowest empty state are means over any states that are degenerate with them. Those within 0.3 eV can differ, since a flatter band nearby can outweigh that state.", "The rest of the states lies in shells that aren't named, such as most elements' outer s, or in no orbital, as between the atoms. Most metals' empty p shells aren't projected on, so their neighbours' counts and shares take in part of that weight.", "These states are calculated without spin–orbit coupling, which would split Br 4p, I 5p and Ta 5d.", "The remaining notes are on the crystal's structure and ground state.", "The gap of a halide in r²SCAN+rVV10 is typically 25 to 35% too narrow, by our tests."], "structure": {"cell": {"a": 13.885, "b": 3.82, "c": 11.949, "beta": 123.07}, "sites": [["Ta", "4i", 0.1294, 0, 0.1979], ["O", "4i", 0.3805, 0, 0.8212], ["I", "4i", 0.355, 0, 0.3125], ["Br", "4i", 0.1022, 0, 0.9554], ["Cl", "4i", 0.1206, 0, 0.383]], "relaxed_in": "r²SCAN+rVV10", "starting_structure": "a calculated one from the Open Quantum Materials Database"}, "values": {"filled_shells": {"Ta 5d": {"electrons_per_atom": 2.8, "centre_eV": -3.95, "lower_mark_eV": -5.8, "upper_mark_eV": -1.6}, "O 2p": {"electrons_per_atom": 4.8, "centre_eV": -3.94, "lower_mark_eV": -6.3, "upper_mark_eV": -1.7}, "I 5p": {"electrons_per_atom": 5.1, "centre_eV": -1.59, "lower_mark_eV": -3.6, "upper_mark_eV": -0.5}, "Br 4p": {"electrons_per_atom": 5.3, "centre_eV": -2.52, "lower_mark_eV": -4.6, "upper_mark_eV": -1.1}, "Cl 3p": {"electrons_per_atom": 5.3, "centre_eV": -3.17, "lower_mark_eV": -4.7, "upper_mark_eV": -1.7}}, "shares_within_0.3_eV_of_the_valence_band_top_percent": {"I 5p": 73, "Ta 5d": 16, "Br 4p": 6, "O 2p": 3, "the rest": 1}, "shares_within_0.3_eV_of_the_conduction_band_bottom_percent": {"Ta 5d": 72, "I 5p": 11, "Cl 3p": 10, "Br 4p": 3, "the rest": 4}, "shares_of_the_highest_filled_state_percent": {"I 5p": 68, "Ta 5d": 18, "Br 4p": 14, "the rest": 1}, "shares_of_the_lowest_empty_state_percent": {"Ta 5d": 71, "Cl 3p": 11, "Br 4p": 7, "I 5p": 7, "the rest": 4}}, "ground_state": {"method": "r²SCAN+rVV10", "program": "our DFT code", "energy_above_hull_meV_per_atom": 5, "magnetic_order": "none"}, "run_times": {"this_property": ["Our DFT code, r²SCAN+rVV10 single point with density of states (10 atoms, 7×7×7 k-mesh, 15×15×15 k-mesh for the density of states): 1.9 min on 16 vCPUs (Intel Xeon)."]}}